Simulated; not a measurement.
{"material": "amorphous Si₈₉Al₁₁ oxide", "nominal_atomic_percent": {"Al": 3.74, "O": 66.04, "Si": 30.22}, "how_its_cells_were_made": "The learned potential PET-MAD-S 1.6 cooled 6 melts of about 101 atoms (starting temperature 3900 to 4500 K) at 85 to 99 K/ps, with its pressure corrected to DFT's, to 45% of their starting temperature, and then to 300 K in a few ps. VASP, in r²SCAN+rVV10 without spin, then relaxed each glass's atoms and volume at 0 K. Springs kept the hot anions from pairing. So fast a quench leaves more disorder than a real glass has, and the composition may really crystallise or unmix.", "cell": "Number 5 of 6. One cell's values scatter about the glass's.", "atoms_in_the_cell": {"Al": 4, "O": 68, "Si": 31}, "structure": {"method": "A learned potential's quench, last relaxed in r²SCAN+rVV10 by our DFT code.", "cubic_cell_side_angstrom": 11.453, "positions_angstrom": {"Al": [[5.83, 8.87, 9.13], [9.81, 3.3, 0.03], [3.58, 8.23, 11.21], [8.32, 8.46, 9.85]], "O": [[3.81, 0.26, 6.4], [9.04, 6.88, 10.04], [9.34, 10.01, 6.65], [10.47, 3.07, 9.66], [9.73, 9.44, 10.01], [10.88, 3.78, 2.94], [10.05, 0.55, 9.81], [9.88, 7.79, 7.82], [3.14, 0.91, 3.92], [10.86, 2.2, 0.83], [10.04, 4.88, 0.67], [5.81, 2.43, 10.31], [7.48, 10.13, 4.85], [7.93, 3.27, 6.2], [1.85, 10.47, 5.21], [3.41, 4.44, 0.86], [3.0, 8.16, 5.88], [4.92, 4.82, 9.47], [9.29, 0.65, 5.1], [5.92, 3.42, 1.22], [10.51, 5.34, 8.38], [2.68, 6.21, 8.76], [2.23, 0.86, 10.88], [8.18, 7.88, 3.43], [1.01, 4.71, 10.05], [5.56, 6.21, 2.72], [7.26, 10.09, 2.2], [11.04, 1.07, 3.24], [2.61, 9.62, 11.09], [3.05, 6.69, 2.32], [5.13, 9.77, 7.85], [9.07, 11.01, 0.53], [0.95, 5.38, 1.58], [9.95, 7.73, 5.23], [5.86, 2.78, 7.78], [2.16, 11.26, 1.72], [2.49, 9.89, 7.71], [10.36, 6.42, 2.89], [1.49, 1.57, 5.88], [7.4, 5.82, 6.73], [9.61, 10.18, 3.37], [4.44, 8.41, 3.69], [0.8, 3.51, 7.66], [8.19, 2.86, 11.37], [4.98, 6.45, 7.53], [0.2, 10.66, 11.43], [0.4, 8.82, 6.54], [3.49, 2.72, 9.21], [8.74, 5.42, 4.6], [4.26, 3.95, 3.23], [7.05, 7.92, 8.23], [3.92, 1.87, 1.61], [8.46, 0.95, 2.62], [0.32, 7.21, 9.65], [1.58, 2.37, 2.37], [1.55, 1.14, 8.44], [4.15, 6.05, 4.89], [3.95, 0.2, 9.05], [2.42, 6.68, 11.27], [4.56, 7.63, 9.79], [4.72, 8.16, 1.01], [7.34, 0.63, 6.74], [10.66, 1.55, 7.45], [5.85, 7.87, 5.75], [8.31, 2.16, 8.54], [6.3, 4.52, 4.67], [6.68, 0.85, 0.72], [6.9, 9.26, 10.39]], "Si": [[0.01, 4.17, 8.89], [2.68, 1.19, 2.39], [7.31, 2.2, 7.26], [1.91, 9.29, 6.32], [1.79, 10.92, 0.16], [8.1, 9.5, 3.46], [11.42, 2.36, 2.32], [6.41, 7.04, 7.03], [2.81, 1.26, 9.45], [8.33, 11.07, 5.89], [4.29, 6.21, 8.93], [2.58, 0.46, 5.34], [3.89, 10.74, 7.72], [10.15, 10.74, 10.83], [4.53, 7.44, 2.4], [9.82, 1.73, 8.82], [5.08, 5.17, 3.89], [10.27, 6.82, 9.04], [7.63, 4.73, 5.55], [5.05, 3.2, 9.16], [0.79, 1.92, 7.27], [7.82, 11.43, 1.45], [2.45, 5.68, 1.24], [9.3, 6.85, 4.04], [4.34, 7.66, 5.13], [1.55, 6.23, 9.91], [9.65, 0.36, 3.56], [6.7, 2.4, 0.2], [10.25, 8.64, 6.52], [10.85, 5.13, 2.03], [4.38, 3.41, 1.71]]}}, "density": {"method": "The volume that VASP's r²SCAN+rVV10 gave after the learned potential's quench.", "known_error": "It was 4% from the measured density (root mean square) in 45 oxide glasses and dense films.", "g_per_cm3": 2.28}, "thermal_conductivity": {"method": "Calculated by the harmonic theory of Allen and Feldman, in r²SCAN+rVV10 without spin, by our plane-wave PAW DFT code. That relaxed the cell's atoms again at its volume, to 0.003 eV/Å, and found its force constants by perturbation theory, at 500 eV and Γ. They were interpolated to 4×4×4 wavevectors, with the long-ranged forces of the Born charges. A mode's diffusivity sums its couplings to the others by the heat flux, and we gave that sum's delta function a Gaussian's standard deviation of 1.5 meV, which is four spacings of the lower half of the modes. The modes have Bose–Einstein statistics, and the structure is frozen at every temperature. Anharmonicity, the long free paths of sound waves, any electrons' heat and a film's interfaces are left out.", "known_error": "It usually reads low, and it failed its check on films. For about 55 bulk oxide glasses at room temperature, it gave a median 0.8 of the measured value, and 0.65 to 1.1 for eight in ten. About a quarter of those were measured as diffusivities, which we multiplied by our own heat capacities. For 19 oxide and nitride films the median was 0.8 too, but that range was 0.5 to 1.6, and it predicted the changes between one laboratory's films no better than assuming none. In–Zn and In–Ga–Zn oxides read 0.45 to 0.75, and no oxide of Hf or Zr could be checked. Other temperatures are nearly unchecked, and the cold values can be much lower still, as Si₃N₄'s was at 100 K.", "at_300_k_w_per_m_k": 0.933, "along_x_y_and_z_at_300_k_w_per_m_k": [0.962, 0.973, 0.864], "by_temperature_w_per_m_k": {"100 K": 0.462, "150 K": 0.644, "200 K": 0.77, "250 K": 0.863, "300 K": 0.933, "400 K": 1.03, "500 K": 1.09, "600 K": 1.13}}, "dielectric_response": {"method": "Perturbation theory in r²SCAN+rVV10 by our DFT code, on a shifted 2×2×2 mesh, with the ions' part from the harmonic modes at Γ. One soft mode can dominate that part in a cell.", "known_error": "These weren't themselves checked against measurements. In 356 oxide cells both constants were a median 2% above those of a method in VASP, whose static constant erred by about 25% against measured oxides. That one was 1.6 to 1.8 times too high for five of nine films with much La or Zr, and only 0.4 to 0.6 of the four highest measured constants, those of Nb₂O₅, SrTa₂O₆, LaLuO₃ and a bismuth borate.", "electronic_dielectric_constant": 2.19, "static_dielectric_constant": 4.07, "mean_born_charges_e": {"Al": 2.58, "O": -1.6, "Si": 3.17}}, "run_times": ["r²SCAN+rVV10 relaxation, perturbation theory with a field and Allen–Feldman sums in our DFT code (103 atoms): 477 s on 16 vCPUs (AMD EPYC)."]}